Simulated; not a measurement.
{"formula": "Tc", "space_group": "P6_3/mmc", "property": "relaxed structure and ground state", "method": {"name": "BEEF-vdW", "program": "VASP 6.6.1", "in_general": "The crystal is relaxed with density functional theory in VASP, a plane-wave PAW code, using BEEF-vdW, a nonlocal van der Waals functional that was trained on molecules, solids and surfaces, with spin. DFT starts from a learned potential's guess (PET-MAD or PET-OMat) where that lies near the starting structure, and from the starting structure too where the guess goes far. A few collinear magnetic orders are tried wherever a moment survives, and the relaxation keeps the starting symmetry unless such an order lowers it. All this is at 0 K, for perfectly ordered crystals, without zero-point energy, spin–orbit coupling or a Hubbard U. VASP gives the energies, forces and stresses, and our own optimiser moves the atoms and the cell, with the stress corrected for the finite cutoff."}, "notes": ["Technetium has no stable isotope, so this crystal is radioactive."], "values": {"volume_Å3_per_atom": 14.54, "density_g_per_cm3": 11.18, "formation_energy_eV_per_atom": 0.0, "band_gap_eV": 0.0, "magnetic_order": "none"}, "structure": {"cell": {"a": 2.758, "c": 4.414}, "sites": [["Tc", "2c", "1/3", "2/3", 0.25]], "relaxed_in": "BEEF-vdW", "starting_structure": "a measured one from the Crystallography Open Database", "before_relaxation": {"space_group": "P6_3/mmc", "cell": {"a": 2.74, "c": 4.398}, "sites": [["Tc", "2c", "1/3", "2/3", 0.25]]}}, "measured": ["Measured at an unlisted temperature: a = 2.740 Å and c = 4.398 Å (Trzebiatowski and Rudzinski, Journal of the Less-Common Metals 6, 244, 1964; COD 1541062). The relaxed volume is 1.7% larger."], "notes_on_the_results": {"notes": ["Relaxed Tc: space group P6_3/mmc, 2 atoms in the primitive cell, 14.54 Å³ per atom, 11.18 g/cm³", "Neighbours: Tc has 12 Tc (6 at 2.72 and 6 at 2.76 Å) [anticuboctahedron].", "Formation energy: 0.000 eV per atom, from hcp Tc (space group P6_3/mmc).", "Magnetism: no moments. No lower state came from starting with parallel or opposed spins.", "Band gap (BEEF-vdW): none, so it is a metal. The density of states at the Fermi level, averaged over about 0.1 eV, is 0.99 per eV per atom."]}, "run_times": {"this_calculation": ["VASP, BEEF-vdW single point, 6 runs (light settings): from 13 s (2 atoms, 1,764 k-points) to 94 s (4 atoms, 882 k-points, spin-polarised) on 16 vCPUs, summing to 4.6 min.", "The learned potential PET-OMat, finite-difference Hessian to precondition DFT's relaxation, 2 runs (2 atoms): 8 s each on 4 vCPUs (AMD EPYC).", "VASP, BEEF-vdW relaxation, 2 runs (2 atoms): 59 s (1,764 k-points, 5 steps) and 95 s (4,332 k-points, 3 steps) on 16 vCPUs (AMD EPYC).", "VASP, BEEF-vdW single point with band energies (2 atoms, 1,764 k-points, bands at 300 k-points): 26 s on 16 vCPUs (Intel Xeon).", "Together these used 2.0 vCPU-hours."]}}